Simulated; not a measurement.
{"formula": "CrNbF6", "space_group": "I4/mmm", "property": "lattice thermal conductivity", "of": {"temperature_K": 300}, "method": {"name": "harmonic phonons by finite displacements in r²SCAN+U", "program": "Our DFT code for the forces and phonopy 4.13 for the interpolation, with our own scripts for the force constants and sums", "known_error": "In our tests of r²SCAN, 11 of 136 crystals with a measured structure had an imaginary mode, and in 7 crystals whose lowest mode was at 20i to 73i cm⁻¹, VASP's lay within 9 cm⁻¹ of it."}, "notes": ["The remaining notes are on the crystal's structure and ground state.", "A real form can lie above another if it is made at high pressure or temperature. DFT can also misrank two forms, as r²SCAN puts rutile above anatase, and hcp Co above bcc.", "r²SCAN+U can choose the wrong magnetic order, or give one to a crystal that really has none."], "caution": "Some of these results are doubtful; see the notes after them.", "values": {"conductivity_W_per_m_K": null}, "structure": {"cell": {"a": 5.659, "c": 8.593}, "sites": [["Cr", "2a", 0, 0, 0], ["Nb", "2b", 0, 0, 0.5], ["F", "4e", 0, 0, 0.2776], ["F", "8h", 0.2474, 0.2474, 0]], "relaxed_in": "r²SCAN+U (U = 1 eV on Cr)", "starting_structure": "a calculated one from the Materials Project"}, "ground_state": {"method": "r²SCAN+U", "program": "our DFT code", "energy_above_hull_meV_per_atom": 41, "magnetic_order": "antiferromagnetic"}, "notes_on_the_results": {"notes": ["No conductivity was calculated, since the Boltzmann equation needs every phonon to be real.", "There are imaginary modes at 3 of the 4 wavevectors that were calculated. The lowest calculated mode is 49i cm⁻¹ at Γ. It has 100% of its kinetic energy on F, and moves the atoms mostly perpendicular to c. F moves furthest. So the crystal would distort at 0 K, unless zero-point motion prevents it. Heat can make such a structure stable, which harmonic phonons can't show.", "The remaining notes are on the crystal's structure and ground state.", "Another structure of this formula, one built by analogy with a form of NbVF₆, in space group P-1, lies 9 meV per atom below the crystal.", "The crystal has moments on Nb, which has no U, and in our tests on such compounds the gap in r²SCAN+U was typically a third of HSE06's."]}, "run_times": {"this_property": ["Our DFT code, r²SCAN+U single point, 25 runs (spin-polarised): from 12 s (16 atoms, 256 k-points) to 2.0 min (32 atoms, 128 k-points) on 16 vCPUs (AMD EPYC), summing to 28 min.", "Our DFT code, PBEsol+U single point, 4 runs (16 atoms, 36 k-points, spin-polarised): from 6 s to 8 s (light settings) on 4 vCPUs (AMD EPYC), summing to 29 s.", "Our DFT code, PBEsol+U search for the lowest filling of the orbitals, 2 runs (16 atoms, 8 k-points, spin-polarised, light settings): 3 to 22 s each on 4 vCPUs (AMD EPYC).", "Our DFT code, PBEsol+U relaxation, 2 runs (16 atoms, 36 k-points, spin-polarised): 14 s (4 steps) and 19 s (8 steps) on 4 vCPUs (AMD EPYC).", "Our DFT code, PBEsol+U relaxation (16 atoms, 150 k-points, spin-polarised, 2 steps): 9 s on 16 vCPUs (AMD EPYC).", "Our DFT code, PBEsol+U single point with band energies, 2 runs (16 atoms, 150 k-points, spin-polarised): 10 s (bands at 44 k-points) and 10 s (bands at 24 k-points) on 16 vCPUs (AMD EPYC).", "Our DFT code, PBEsol+U DFPT permittivity and Born charges with their ground state (16 atoms, 75 k-points, 144-point k-mesh for the field's response in a reduced basis, spin-polarised): 1.8 min on 16 vCPUs (AMD EPYC).", "phonopy, phonon spectrum and thermal properties from given force constants (8 atoms): 3 s on 4 vCPUs (AMD EPYC).", "phonopy, phonon density of states from given force constants (8 atoms): 2 s on 4 vCPUs (AMD EPYC).", "Together these used 8.2 vCPU-hours."]}}